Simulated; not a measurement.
{"formula": "Mn3O(PO4)3", "space_group": "P2_1/m", "property": "surface energy and work function", "of": {"face": "(1 0 -1)", "terminations": ["2 O, with Mn at 0.48 Å, half a plane of O at 0.61 Å and P at 0.86 Å beneath it as cut", "half a plane of O, with P at 0.85 Å beneath it as cut"]}, "method": {"name": "r²SCAN on a slab", "program": "dft", "known_error": "In our r²SCAN tests on four faces of Fe and Ni, work functions were 0.25 to 1.0 eV too low, and Fe's mean surface energy matched measurement; other magnets' are untested."}, "notes": ["The slab was started in the crystal's magnetic order, and no other was tried at the face.", "The surface stress is rough: in our test on one face of a metal, it went from 0.8 to 1.9 N/m with the mesh and the thickness.", "The moments are sizes, for each element's outermost atoms, however deep those lie. Each is within a sphere whose radius is about 0.4 of its atom's shortest bond, so a change in that bond at the face changes the value by that alone.", "The cut isn't flat, but goes round some atoms.", "The cut breaks 7.1 Mn–O (1.86 to 1.95 Å) and 1.4 P–O (1.56 Å) bonds per nm², for the two new faces together.", "The slab's two sides differ, so its energy and stress are their means, and any pair of numbers is in the order of the terminations.", "The slab's atoms weren't shaken in DFT, so any distortion that orders the orbitals at the face may have been missed. In our tests with a U on six faces whose ions have a choice of orbitals, shaking lowered two surface energies, by 12 and 23%.", "The slab is bare and stoichiometric. A learned potential (PET-OMat) chose its cut and starting positions, from which r²SCAN relaxed it, with its middle held. A reconstruction may have been missed, and no other thickness was tried.", "The remaining notes are on the crystal's structure and ground state.", "Without a U, r²SCAN can turn an insulating oxide or halide with moments into a metal.", "r²SCAN can give a metal moments that are too large, or that the real one lacks, and can choose the wrong order."], "caution": "Some of these results are doubtful; see the notes after them.", "values": {"mean_surface_energy_J_per_m2": 0.92, "work_function_eV": [7.4, 9.07], "mean_tensile_surface_stress_averaged_over_directions_N_per_m": 1.4, "outer_atoms_move_out_from_slab_middle_A": [{"O": -0.08}, {"O": 0.06}], "moment_within_spheres_of_topmost_atoms_μB": [{"Mn": 3.06}, {"Mn": 3.18}], "their_moment_within_spheres_in_the_crystal_μB": [{"Mn": 3.08}, {"Mn": 3.08}]}, "structure": {"cell": {"a": 7.274, "b": 6.099, "c": 10.289, "beta": 100.17}, "sites": [["Mn", "2a", 0, 0, 0], ["Mn", "2e", 0.2362, 0.25, 0.5507], ["Mn", "2e", 0.6274, 0.25, 0.8073], ["P", "2e", 0.2704, 0.25, 0.2284], ["P", "2e", 0.3034, 0.25, 0.883], ["P", "2e", 0.7846, 0.25, 0.5284], ["O", "2e", 0.0836, 0.25, 0.1171], ["O", "2e", 0.2092, 0.25, 0.3605], ["O", "2e", 0.3508, 0.25, 0.7407], ["O", "2e", 0.507, 0.25, 0.957], ["O", "2e", 0.655, 0.25, 0.6321], ["O", "2e", 0.8721, 0.25, 0.9037], ["O", "2e", 0.9871, 0.25, 0.5972], ["O", "4f", 0.1955, 0.0436, 0.9084], ["O", "4f", 0.2674, 0.5507, 0.5618], ["O", "4f", 0.3798, 0.0526, 0.1958]], "relaxed_in": "r²SCAN", "starting_structure": "a calculated one from the Materials Project", "slab": {"atoms": 152, "thickness_A": 12.8, "surface_cell": {"a": 6.1, "b": 23.01, "gamma": 90.0}}}, "ground_state": {"method": "r²SCAN", "program": "dft", "energy_above_hull_meV_per_atom": 57, "magnetic_order": "antiferromagnetic", "kind_of_order_is_decided_in_this_method": false}, "notes_on_the_results": {"notes": ["The work function lies outside the usual range, so it may be wrong.", "Relaxing forms new P–O bonds of 1.69 Å in place of severed ones.", "It moves O atoms by up to 2.3 Å, so the values are of a face that has rearranged, and may no longer end as it was cut.", "In r²SCAN+U (U = 1.7 eV on Mn) the crystal is a metal. Here it's relaxed and cut without the U, which our slabs keep only for closed shells, or for magnets with a clear gap. The slab's d or f electrons may still have settled in other orbitals than the crystal's, which isn't checked directly.", "Another cut of this face, which the learned potential puts about as low or lower, wasn't calculated to the end or failed a check.", "The remaining notes are on the crystal's structure and ground state.", "The magnetic order is undecided, since the lowest states are too close to rank with confidence."]}, "run_times": {"this_property": ["The learned potential PET-OMat, first guess at the structure, which DFT may not use (76 atoms): 22 s on 4 vCPUs (AMD EPYC).", "The learned potential PET-OMat, screening and relaxations of candidate slabs, 5 runs: from 11 s (at most 96 atoms) to 25 min (at most 192 atoms, 6 faces) on 16 vCPUs, summing to 41 min.", "r²SCAN relaxation in a fixed cell, 4 runs (spin-polarised, cell with vacuum): from 6.7 min (76 atoms, 30 k-points, 8 steps) to 42 min (152 atoms, 12 k-points, 9 steps) on 16 vCPUs (Intel Xeon), summing to 87 min.", "r²SCAN single point, 7 runs (spin-polarised): from 3.0 min (76 atoms, 270 k-points) to 24 min (152 atoms, 27 k-points, cell with vacuum) on 16 vCPUs, summing to 60 min.", "r²SCAN single point with band energies (152 atoms, 27 k-points, bands at 10 k-points, spin-polarised, cell with vacuum): 15 min on 16 vCPUs (Intel Xeon).", "Together these used 54 vCPU-hours.", "These runs were for 4 cuts of its faces together."]}}